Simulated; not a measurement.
{"formula": "MnPt8Zn2", "space_group": "C2/m", "property": "electric field gradients and quadrupole couplings", "method": {"name": "r²SCAN", "program": "dft", "known_error": "These runs use the DFT code's usual PAW data, as the ground state did."}, "notes": ["The gradients are for atoms at rest. Vzz is the tensor's principal value of largest size. A coupling is the size of eQVzz/h, for the isotope's tabulated quadrupole moment Q (Stone, IAEA, INDC(NDS)-0833, 2021). A site's number counts its element's sites in the structure's order.", "Spin–orbit coupling is left out, which can move the gradients at and beside Pt. In our tests it moved some heavy elements' by next to nothing, and Bi's in Bi₂Se₃ by over half.", "The gradients are those of the magnetic state, whose order, uneven filling of the orbitals or slight distortion can give a site a gradient or an asymmetry that the structure's symmetry forbids. Where it makes a site's atoms differ, the largest is given. An NQR line leaves out the hyperfine field of that order, which would split it.", "The remaining notes are on the crystal's structure and ground state.", "r²SCAN can give a metal moments that are too large, or that the real one lacks, and can choose the wrong order."], "caution": "Some of these results are doubtful; see the notes after them.", "structure": {"cell": {"a": 13.972, "b": 3.935, "c": 6.202, "beta": 106.46}, "sites": [["Mn", "2a", 0, 0, 0], ["Pt", "4i", 0.0971, 0, 0.4549], ["Pt", "4i", 0.1803, 0, 0.919], ["Pt", "4i", 0.3605, 0, 0.8076], ["Pt", "4i", 0.4537, 0, 0.2749], ["Zn", "4i", 0.2742, 0, 0.3561]], "relaxed_in": "r²SCAN", "starting_structure": "a calculated one from the Alexandria database"}, "values": {"sites": {"Mn": {"Vzz_1e21_V_per_m2": -1.0, "asymmetry": 0.92, "isotope": "55Mn", "quadrupole_coupling_size_MHz": 7.97, "highest_NQR_line_MHz": 2.14}, "Pt1": {"Vzz_1e21_V_per_m2": 5.91, "asymmetry": 0.17, "Vzz_axis": "at 52° to its shortest bond (to Zn)"}, "Pt2": {"Vzz_1e21_V_per_m2": 4.23, "asymmetry": 0.9, "Vzz_axis": "at 41° to its shortest bond (to Zn)"}, "Pt3": {"Vzz_1e21_V_per_m2": -5.88, "asymmetry": 0.5, "Vzz_axis": "at 47° to its shortest bond (to Zn)"}, "Pt4": {"Vzz_1e21_V_per_m2": -3.52, "asymmetry": 0.9, "Vzz_axis": "at 26° to its shortest bond (to Zn)"}, "Zn": {"Vzz_1e21_V_per_m2": -2.31, "asymmetry": 0.09, "isotope": "67Zn", "quadrupole_coupling_size_MHz": 6.82, "highest_NQR_line_MHz": 2.04}}}, "ground_state": {"method": "r²SCAN", "program": "dft", "energy_above_hull_meV_per_atom": 52, "magnetic_order": "antiferromagnetic"}, "notes_on_the_results": {"notes": ["By Löwdin's projections in the DFT code, Pt1's d orbitals hold 9.12 electrons, and dxy + dx²−y² − (dxz + dyz)/2 − dz² is −0.07, with z along the axis of Vzz; Pt2's d orbitals hold 9.08 electrons, and dxy + dx²−y² − (dxz + dyz)/2 − dz² is −0.07, with z along the axis of Vzz; Pt3's d orbitals hold 9.11 electrons, and dxy + dx²−y² − (dxz + dyz)/2 − dz² is +0.09, with z along the axis of Vzz. These counts move charge from anions to cations, so they compare only between sites with like neighbours, and to about 0.03 electron. A positive imbalance makes Vzz more positive, but uneven p orbitals, which aren't counted, often outweigh it.", "The gradient at Pt1, Pt2, Pt3 and Pt4 is what is left of large parts that cancel.", "At Mn and Zn, a coarser mesh of k-points may change the gradient by up to a quarter, or by 0.04 × 10²¹ V/m² where it is small.", "We haven't compared a gradient at Pt1, Pt2, Pt3 and Pt4 with measurement, so the known error doesn't cover it.", "Where the asymmetry is near 1, Vzz's sign and axis say little."]}, "run_times": {"this_property": ["r²SCAN single point with electric field gradients (22 atoms, 576 k-points, spin-polarised): 2.4 min on 16 vCPUs (Intel Xeon).", "r²SCAN single point with electric field gradients on a coarser k-mesh as a check (22 atoms, 300 k-points, spin-polarised): 2.4 min on 16 vCPUs (Intel Xeon).", "r²SCAN single point (22 atoms, 300 k-points, spin-polarised): 78 s on 16 vCPUs (AMD EPYC).", "Together these used 97 vCPU-minutes."]}}